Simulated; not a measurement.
{"formula": "La2MgSn", "space_group": "Fm-3m", "property": "plasma frequency and Fermi velocity", "method": {"name": "r²SCAN", "program": "The DFT code and BoltzTraP2 26.3.1", "known_error": "In our tests on 28 metals, its plasma frequencies missed the measured ones by 13% in the median and were mostly too high, most of all in the magnets Fe and FeSn, at 1.7 and 2.6 times the measured."}, "notes": ["BoltzTraP2 interpolated the bands from 165 irreducible k-points. The sums over the Fermi surface are at 300 K, without spin–orbit coupling. The plasma frequency is Drude's, unscreened. All electrons are taken to have one mean free path λ, which isn't calculated. Correlations that make electrons heavier are left out."], "caution": "The crystal's structure or ground state is in some doubt; see the notes after the results.", "structure": {"cell": {"a": 7.884}, "sites": [["La", "8c", 0.25, 0.25, 0.25], ["Mg", "4a", 0, 0, 0], ["Sn", "4b", 0.5, 0.5, 0.5]], "relaxed_in": "r²SCAN", "starting_structure": "a calculated one from the Alexandria database"}, "values": {"plasma_frequency_eV": 3.32, "rms_fermi_velocity_1e5_m_per_s": 4.49, "resistivity_times_mean_free_path_1e-16_ohm_m2": 22.9}, "ground_state": {"method": "r²SCAN", "program": "dft", "energy_above_hull_meV_per_atom": 98, "magnetic_order": "none"}, "notes_on_the_results": {"notes": ["On their own k-mesh, these sums have 0.64 states per eV and atom at the Fermi level.", "The remaining notes are on the crystal's structure and ground state.", "Another structure of this formula, one from Alexandria in space group P4/mmm, lies 27 meV per atom below the crystal."]}, "run_times": {"this_property": ["r²SCAN single point with band energies, 5 runs (4 atoms, 7×7×7 k-mesh): from 9 s (bands at 35 k-points) to 18 s (bands at 320 k-points) on 4 vCPUs (Intel Xeon), summing to 64 s.", "BoltzTraP2, band interpolation and Boltzmann transport, 3 runs (4 atoms, 3 bands): from 7 s (35 irreducible k-points) to 7 s (165 irreducible k-points) on 4 vCPUs (Intel Xeon), summing to 21 s.", "Together these used 5.7 vCPU-minutes."]}}